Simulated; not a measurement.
{"formula": "CsLiTl2Br8", "space_group": "R32", "property": "orbital make-up of the electronic states", "method": {"name": "r²SCAN+rVV10, with Löwdin's projections of the states", "program": "our DFT code", "known_error": "In our tests on 61 crystals, our DFT code and VASP agreed within 0.05 eV on a centre and 1 point on a share nine times in ten, but another choice of orbitals often changes a share by 10 to 60% of itself, and typically moves a centre by 0.1 eV, or by 0.3 for an early metal's d and 0.7 for a metal's p."}, "notes": ["Our DFT code projects the states on free atoms' orbitals, made orthogonal by Löwdin's method, and our own script averages over energy, so counts and shares are approximate.", "A shell's centre is the mean energy of the middle 80% of its filled states, over all its element's atoms, and its marks are the means around their 10% and 90% points. Its count includes its share of the bonds, so a formally empty shell has one too.", "Energies are from the valence-band top, and states are counted down to −17 eV. A shell may have gaps between its marks, so its centre is a mean and needn't be a level. Weight in a distant band can pull a mark far out, and the centre too.", "The shares of the highest filled and the lowest empty state are means over any states that are degenerate with them. Those within 0.3 eV can differ, since a flatter band nearby can outweigh that state.", "The rest of the states lies in shells that aren't named, such as most elements' outer s, or in no orbital, as between the atoms. Most metals' empty p shells aren't projected on, so their neighbours' counts and shares take in part of that weight.", "The empty d shell of Cs isn't projected on, so the other atoms' shares take in part of that weight.", "These states are calculated without spin–orbit coupling, which would split Br 4p, Cs 5p and Tl 6p.", "The remaining notes are on the crystal's structure and ground state.", "The gap of a halide in r²SCAN+rVV10 is typically 25 to 35% too narrow, by our tests.", "With spin–orbit coupling a gap in r²SCAN+rVV10 is usually too narrow, so it needn't be nearer the real one than the gap without."], "values": {"filled_shells": {"Cs 5p": {"electrons_per_atom": 6.0, "centre_eV": -6.67, "lower_mark_eV": -6.7, "upper_mark_eV": -6.6}, "Tl 6s": {"electrons_per_atom": 1.1, "centre_eV": -5.92, "lower_mark_eV": -11.8, "upper_mark_eV": -5.3}, "Tl 6p": {"electrons_per_atom": 1.4, "centre_eV": null, "lower_mark_eV": null, "upper_mark_eV": -1.4}, "Br 4p": {"electrons_per_atom": 5.4, "centre_eV": -1.35, "lower_mark_eV": -3.2, "upper_mark_eV": -0.3}}, "shares_within_0.3_eV_of_the_valence_band_top_percent": {"Br 4p": 98, "the rest": 1}, "shares_within_0.3_eV_of_the_conduction_band_bottom_percent": {"Br 4p": 52, "Tl 6s": 34, "Tl 6p": 1, "the rest": 13}, "shares_of_the_highest_filled_state_percent": {"Br 4p": 99, "the rest": 1}, "shares_of_the_lowest_empty_state_percent": {"Br 4p": 47, "Tl 6s": 32, "Tl 6p": 1, "the rest": 21}}, "structure": {"cell": {"a": 6.784, "c": 30.629}, "sites": [["Cs", "3a", 0, 0, 0], ["Li", "3b", 0, 0, 0.5], ["Tl", "6c", 0, 0, 0.2499], ["Br", "6c", 0, 0, 0.3346], ["Br", "18f", -0.0025, 0.3671, 0.2268]], "relaxed_in": "r²SCAN+rVV10", "starting_structure": "a calculated one from the Alexandria database"}, "ground_state": {"method": "r²SCAN+rVV10", "program": "our DFT code", "energy_above_hull_meV_per_atom": 42, "magnetic_order": "none"}, "notes_on_the_results": {"notes": ["Part of Tl 6p lies far down, among the s bands, which pull its lower mark down to −14.0 eV, and can pull its centre too, which comes out at −5.42 eV, so neither is given as a value.", "The highest energy at which Cs 5p holds most of the states is −6.61 eV, and the next band begins 1.00 eV above that."]}, "run_times": {"this_property": ["Our DFT code, r²SCAN+rVV10 single point with density of states (12 atoms, 5×5×5 k-mesh, 10×10×10 k-mesh for the density of states): 43 s on 16 vCPUs (Intel Xeon)."]}}